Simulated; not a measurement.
{"formula": "HfNbMo2", "space_group": "Fm-3m", "property": "orbital make-up of the electronic states", "method": {"name": "r²SCAN, with Löwdin's projections of the states", "program": "our DFT code", "known_error": "In our tests on 61 crystals, our DFT code and VASP agreed within 0.05 eV on a centre and 1 point on a share nine times in ten, but another choice of orbitals often changes a share by 10 to 60% of itself, and typically moves a centre by 0.1 eV, or by 0.3 for an early metal's d and 0.7 for a metal's p."}, "notes": ["Our DFT code projects the states on free atoms' orbitals, made orthogonal by Löwdin's method, and our own script averages over energy, so counts and shares are approximate.", "A shell's centre is the mean energy of the middle 80% of its filled states, over all its element's atoms, and its marks are the means around their 10% and 90% points. Its count includes its share of the bonds, so a formally empty shell has one too.", "Energies are from the Fermi level, and states are counted down to −17 eV. A shell may have gaps between its marks, so its centre is a mean and needn't be a level. Weight in a distant band can pull a mark far out, and the centre too.", "Densities of states are of both spins, and are converged to about 5%, except beside narrow peaks and in dips. Those at the Fermi level are averaged over about 0.1 eV, so beside a steep edge they take in its tail.", "The rest of the states lies in shells that aren't named, such as most elements' outer s, or in no orbital, as between the atoms. Most metals' empty p shells aren't projected on, so their neighbours' counts and shares take in part of that weight.", "These states are calculated without spin–orbit coupling, which would split Hf 5d."], "values": {"filled_shells": {"Hf 5d": {"electrons_per_atom": 3.0, "centre_eV": -1.82, "lower_mark_eV": -3.5, "upper_mark_eV": -0.3}, "Nb 4d": {"electrons_per_atom": 4.1, "centre_eV": -1.89, "lower_mark_eV": -3.6, "upper_mark_eV": -0.4}, "Mo 4d": {"electrons_per_atom": 5.3, "centre_eV": -1.71, "lower_mark_eV": -3.4, "upper_mark_eV": -0.3}}, "states_at_the_fermi_level_per_eV_per_atom": 1.11, "mean_states_per_eV_per_atom_in_ranges_from_the_fermi_level": {"−1.5 to 0 eV": 1.35, "−0.3 to 0 eV": 1.43, "0 to 0.3 eV": 0.9, "0 to 1.5 eV": 0.54}, "shares_at_the_fermi_level_percent": {"Mo 4d": 55, "Hf 5d": 18, "Nb 4d": 13, "the rest": 14}, "states_at_the_fermi_level_per_eV_per_atom_of_its_element": {"Hf 5d": 0.82, "Nb 4d": 0.57, "Mo 4d": 1.22}}, "structure": {"cell": {"a": 6.521}, "sites": [["Hf", "4a", 0, 0, 0], ["Nb", "4b", 0.5, 0.5, 0.5], ["Mo", "8c", 0.25, 0.25, 0.25]], "relaxed_in": "r²SCAN", "starting_structure": "a calculated one from the Alexandria database"}, "ground_state": {"method": "r²SCAN", "program": "our DFT code", "energy_above_hull_meV_per_atom": 111, "magnetic_order": "none"}, "notes_on_the_results": {"notes": ["Within 1.5 eV of the Fermi level the density of states, per eV and atom and averaged over about 0.1 eV, is highest (1.82) at −0.45 eV. It stays above half of that from −2.03 to +0.18 eV, which reaches beyond those 1.5 eV. Within 1.5 eV of the Fermi level it is lowest (0.16) at +1.20 eV."]}, "run_times": {"this_property": ["Our DFT code, r²SCAN single point with density of states (4 atoms, 10×10×10 k-mesh, 17×17×17 k-mesh for the density of states): 17 s on 4 vCPUs (Intel Xeon)."]}}